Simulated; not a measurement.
{"formula": "La2CoMnO6", "space_group": "R-3", "property": "magnetocrystalline anisotropy and orbital moments", "method": {"name": "r²SCAN with spin–orbit coupling, by second variation with a local stand-in for r²SCAN's exchange–correlation kernel in the spins' response", "program": "dft", "known_error": "On insulators with first-row d³ or high-spin d⁵ ions in our tests, it missed the measured anisotropy by up to 0.35 meV per magnetic atom."}, "notes": ["The finest k-mesh has 2,744 points, with 75 empty bands and a smearing of 0.1 eV.", "The remaining notes are on the crystal's structure and ground state.", "In our tests on oxides, the gap in r²SCAN with a U missed measured ones by 0.5 eV on average, and was about as often too wide as too narrow.", "r²SCAN+U can choose the wrong magnetic order, or give one to a crystal that really has none."], "caution": "Some of these results are doubtful; see the notes after them.", "structure": {"cell": {"a": 5.541, "c": 13.311}, "sites": [["La", "6c", 0, 0, 0.2511], ["Co", "3a", 0, 0, 0], ["Mn", "3b", 0, 0, 0.5], ["O", "18f", 0.0142, 0.444, 0.2481]], "relaxed_in": "r²SCAN+U (U = 2.3 eV on Co and 1.7 eV on Mn)", "starting_structure": "a calculated one from the Open Quantum Materials Database"}, "values": {"anisotropy_constant_MJ_per_m3": null}, "ground_state": {"method": "r²SCAN+U", "program": "dft", "energy_above_hull_meV_per_atom": 0, "magnetic_order": "ferromagnetic"}, "notes_on_the_results": {"notes": ["None of the figures below is given as a value, since r²SCAN loses the gap that the crystal has in its ground state.", "Spin–orbit coupling is added to the collinear state by second variation. In r²SCAN the spin moments within atomic spheres are Co 2.48, Mn 2.61, O 0.07 μB. This calculation leaves out the U, so its moments and gap differ from the ground state's. The net spin moment gives μ₀M = 0.59 T. The magnetic atoms are taken to be those of Co and Mn.", "The easy axis comes out as c. Spins at right angles to it, along a, cost 1.95 meV per magnetic atom more, so K = 5.29 MJ/m³, to within about 0.97 from the k-points and their smearing.", "Orbital moments within atomic spheres, in second variation, with the spins along c and then along a, and positive where parallel to the atom's spin: Co 0.318 and 0.098; Mn −0.008 and −0.010 μB."]}, "run_times": {"this_property": ["r²SCAN single point with force-theorem magnetic anisotropy (10 atoms, 80 k-points, spin-polarised): 32 s on 4 vCPUs (Intel Xeon).", "r²SCAN single point with force-theorem magnetic anisotropy, 2 runs (10 atoms, 7×7×7 k-mesh, spin-polarised): 18 s and 47 s (14×14×14 k-mesh for the non-self-consistent bands) on 16 vCPUs (AMD EPYC).", "pymatgen, Ewald sums of magnetic dipoles: 1 s on 4 vCPUs (Intel Xeon).", "Together these used 20 vCPU-minutes."]}}